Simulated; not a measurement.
{"formula": "Ti3Co2Ga4", "space_group": "C2/m", "property": "relaxed structure and formation energy", "method": {"name": "r²SCAN", "program": "dft", "known_error": "On magnetic metals in our tests, it missed measured formation enthalpies by 0.08 eV per atom and volumes by 2% on average. Its competing phases and elements may have used any of our builds. Put on one zero, their energies agreed within 0.13 meV per atom in nine of ten, but about one magnetic run in fifty ended in another state."}, "notes": ["A learned potential took the relaxation's first steps, and DFT finished it. No distortion of lower symmetry was looked for, except any that an order of spins or orbitals brings, so the crystal may be unstable against one.", "The hull is built from a list of measured and predicted phases of these elements, in the same method. Most of those were relaxed by a learned potential and then loosely by DFT, which in a few left the potential's cell as it was.", "In our tests the cohesive energies of 22 transition metals missed by 0.4 eV per atom on average, and a compound carries its elements' errors in proportion.", "The states at the Fermi level are averaged over about 0.1 eV.", "A label such as Ti1 counts that element's sites, in the structure's order.", "The formation energy is relative to ω-Ti (lower in r²SCAN than its usual form), ferromagnetic fcc Co (lower in r²SCAN than its usual form) and α-Ga.", "Our list of phases has no other structure of this formula, so none was compared.", "r²SCAN puts the magnetic metals Cr, Fe and Co too low in energy beside many of their compounds, so one that has been made can seem unstable, most of all where that element is among its competing phases. In our tests, the formation energies of CoSb, Co₂P, Zr₂Co, HfCo₂, FeGe, FeSi and Cr₃Si lay about 0.1 to 0.2 eV per atom above measured ones, but those of Pt's alloys with Cr or Fe (CrPt₃, FePt, FePt₃ and Fe₃Pt) lay about as far below.", "r²SCAN can give a metal moments that are too large, or that the real one lacks, and can choose the wrong order."], "caution": "Some of these results are doubtful; see the notes after them.", "structure": {"cell": {"a": 9.249, "b": 4.163, "c": 7.728, "beta": 120.2}, "sites": [["Ti", "2a", 0, 0, 0], ["Ti", "4i", 0.3398, 0, 0.332], ["Co", "4i", 0.3928, 0, 0.7254], ["Ga", "4i", 0.0834, 0, 0.4077], ["Ga", "4i", 0.3068, 0, 0.9654]], "relaxed_in": "r²SCAN", "before_relaxation": {"source": "a calculated one from the Alexandria database", "space_group": "C2/m", "cell": {"a": 9.582, "b": 4.072, "c": 7.669, "beta": 117.79}, "sites": [["Ti", "2a", 0, 0, 0], ["Ti", "4i", 0.3434, 0, 0.3326], ["Co", "4i", 0.326, 0, 0.6472], ["Ga", "4i", 0.0548, 0, 0.376], ["Ga", "4i", 0.292, 0, 0.938]]}}, "values": {"formation_energy_eV_per_atom": -0.434, "energy_above_hull_meV_per_atom": 74, "cohesive_energy_eV_per_atom": 4.31, "band_gap_eV": 0.0, "states_at_fermi_level_per_eV_per_atom": 0.41, "unenhanced_sommerfeld_coefficient_mJ_per_K2_per_mol_of_atoms": 0.96, "density_g_per_cm3": 6.98, "volume_Å3_per_atom": 14.29, "magnetic_order": "antiferromagnetic", "kind_of_order_is_decided_in_this_method": true, "net_moment_μB_per_formula_unit": 0.0, "dimensions_of_bonding": 3, "is_polar": false, "nearest_neighbours_Å": {"Co–Ga": 2.36, "Ti–Ga": 2.67}, "neighbours": {"Ti1": "8 Ga (4 at 2.67, 2 at 2.84 and 2 at 2.98 Å), 4 Co at 2.78 Å and 2 Ti at 2.89 Å", "Ti2": "8 Ga at 2.69 to 2.90 Å, 4 Co (1 at 2.72, 1 at 2.83 and 2 at 2.86 Å) and 2 Ti at 2.79 and 2.89 Å", "Co": "5 Ga at 2.36 to 2.67 Å and 6 Ti at 2.72 to 2.86 Å", "Ga1": "3 Co (2 at 2.38 and 1 at 2.67 Å), 1 Ga at 2.57 Å and 6 Ti at 2.71 to 2.90 Å", "Ga2": "2 Co at 2.36 and 2.60 Å, 2 Ga at 2.51 Å and 6 Ti at 2.67 to 2.98 Å"}, "shortest_distances_of_other_pairs_Å": {"Co–Co": 3.67}, "lowest_mixture_of_other_formulas": [{"formula": "Ti2Ga3", "space_group": "P4/m", "share_of_atoms": 0.556, "formation_energy_eV_per_atom": -0.507, "structure_is_from": "the Materials Project"}, {"formula": "Co2TiGa", "space_group": "Fm-3m", "share_of_atoms": 0.444, "formation_energy_eV_per_atom": -0.509, "structure_is_from": "the Materials Project"}], "energy_above_that_mixture_meV_per_atom": 74}, "notes_on_the_results": {"notes": ["The crystal's relaxation moved far from the starting structure.", "In its magnetic order, a distortion strains the crystal by up to 0.3% and shifts atoms by up to 0.02 Å, which is averaged out in the structure that is given."]}, "run_times": {"relaxation_and_ground_state": ["The learned potential PET-OMat, first guess at the structure, which DFT may not use (9 atoms): 7 s on 4 vCPUs (AMD EPYC).", "r²SCAN single point, 3 runs (9 atoms): from 11 s (375 k-points, light settings) to 19 s (72 k-points, spin-polarised) on 4 vCPUs, summing to 45 s.", "r²SCAN single point, 33 runs (spin-polarised): from 9 s (9 atoms, 375 k-points, light settings) to 77 s (18 atoms, 210 k-points, light settings) on 16 vCPUs, summing to 14 min.", "r²SCAN relaxation, 5 runs (spin-polarised): from 19 s (9 atoms, 324 k-points, 7 steps) to 64 s (18 atoms, 160 k-points, 6 steps) on 16 vCPUs, summing to 3.4 min.", "r²SCAN single point, 2 runs (18 atoms, 200 k-points, spin-polarised, light settings): 47 s to 1.8 min each on 16 vCPUs.", "r²SCAN single point with band energies (18 atoms, 360 k-points, bands at 490 k-points, spin-polarised): 2.2 min on 16 vCPUs (Intel Xeon).", "Together these used 6.0 vCPU-hours."]}}